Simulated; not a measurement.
{"formula": "InCl", "space_group": "Cmcm", "property": "refractive index and optical absorption", "method": {"name": "r²SCAN+rVV10 by independent particles, moved to HSE06's gap, without excitons, local fields, phonons or spin–orbit coupling", "program": "dft", "known_error": "In our tests on 54 crystals with direct gaps over 1.2 eV, it missed the refractive index measured below the gap by 3% on average, while Abbe numbers were about a quarter too high, and absorption near the edge was often only half the measured."}, "notes": ["Local fields would lower the index and the absorption most for light polarised perpendicular to its layers. In our tests on four layered semiconductors, that index less the one within the layers was 0.2 to 0.6 too high, so a large birefringence may be half the real one, and a small one many times too small or of the wrong sign.", "The onsets share the error of HSE06's gap. In our tests on 31 oxides and halides of Zn, Cd, Ga, In, Ge, Sn or Sb, HSE06's gap was nearly always narrower than the measured one, by 0.55 eV on average.", "Coordinates of k are in the reciprocal axes of the conventional cell.", "The remaining notes are on the crystal's structure and ground state.", "The gap of a halide in r²SCAN+rVV10 is typically 25 to 35% too narrow, by our tests."], "caution": "Some of these results are doubtful; see the notes after them.", "structure": {"cell": {"a": 4.187, "b": 12.122, "c": 4.434}, "sites": [["In", "4c", 0, 0.1075, 0.25], ["Cl", "4c", 0, 0.3395, 0.25]], "relaxed_in": "r²SCAN+rVV10", "starting_structure": "a calculated one from the Materials Project"}, "values": {"refractive_index_at_long_wavelengths": 2.53, "electronic_permittivity": 6.4, "refractive_index_at_589_nm": 2.86, "refractive_index_at_589_nm_by_polarisation": {"along a": 2.61, "along b": 2.83, "along c": 3.13}, "birefringence_at_long_wavelengths": 0.281, "birefringence_at_589_nm": 0.522, "abbe_number": null, "onset_of_direct_absorption_at_1_per_μm_eV": 1.83, "onset_above_band_gap_eV": 0.4, "onset_of_direct_absorption_at_10_per_μm_eV": 2.69, "direct_absorption_at_589_nm_per_μm": 1.1, "efficiency_of_an_ideal_solar_cell_0.5_μm_thick_by_direct_absorption_percent": 20.5}, "ground_state": {"method": "r²SCAN+rVV10", "program": "dft", "energy_above_hull_meV_per_atom": 7, "magnetic_order": "none"}, "notes_on_the_results": {"notes": ["Every transition is moved up by 0.32 eV, which makes the least direct gap 1.57 eV, as in HSE06. The band gap in HSE06 is 1.44 eV, and without phonons nothing is absorbed between the two.", "The transition across r²SCAN+rVV10's least direct gap, at a point near k = (0.47, 0, 0), is weak: its Kane energy 2|p|²/m is 0.39 eV, as a mean over polarisations (0.00 along a, 1.2 along b and 0.00 along c). The first transition at that point whose mean Kane energy is 1 eV or more lies 1.18 eV higher.", "Some polarisation reaches 1 per μm at 1.59 eV, and at 2.54 eV all of them do, a spread of 0.95 eV. By axis, it is first reached at 2.54 eV along a, 1.59 eV along b and 2.21 eV along c.", "Up to 9 eV, the mean ε₂, smoothed, has peaks of 12 at 3.9 eV, 7.4 at 5.9 eV and 3.6 at 7.8 eV.", "Light of 589 nm lies above the direct gap, so the index there is the real part of a complex one, which we haven't tested and which can change fast with the wavelength. The mean index rises by 0.3199 from 656 to 486 nm, for an Abbe number of 5.8, which doesn't count, since the crystal absorbs at or near those wavelengths.", "Sunlight (AM1.5G) offers 31.3 mA/cm² above the band gap of 1.44 eV, of which a film 500 nm thick on a mirror, with no reflection at its front, absorbs 19.7 by direct transitions. With only the radiative loss of a perfect absorber with that gap, a film's efficiency would be 20.5%.", "The remaining notes are on the crystal's structure and ground state.", "The crystal's relaxation began in space group Cmc2_1 with 4 atoms in the primitive cell, and ended within 0.03 Å of the higher symmetry of space group Cmcm."]}, "run_times": {"this_property": ["HSE06 single point with band energies (4 atoms, 144 k-points, bands at 3 k-points): 13 s on 16 vCPUs (AMD EPYC).", "r²SCAN+rVV10 single point with independent-particle optics, 2 runs (4 atoms, 160 k-points): 11 s (1 k-point for the optics, 7 empty bands) and 56 s (21 empty bands) on 4 vCPUs (AMD EPYC).", "Together these used 7.9 vCPU-minutes."]}}